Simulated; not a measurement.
{"material": "amorphous SiO₂/largely crystalline HfO₂ with an oxide layer of 75% Y and 25% Li", "family": "dipole layers between amorphous silica and largely crystalline hafnia", "design": {"dopant": "Li", "codopant": "Y", "share": 75}, "added_cations_1e14_per_cm2": {"Li": 1.81, "Y": 5.44}, "method": "Learned potentials made this structure. NEP89 quenched the two films, and PET-MAD relaxed them, and then, with every mass set to 25 u, melted the middle of the stack at 5000 K, held it at 3200 K for 4.5 ps, cooled it to 1400 K in 9 ps and then to 100 K, and relaxed it. r²SCAN at 500 eV (PAW, Γ point, dipole correction) then relaxed it for up to 12 steps, towards 0.12 eV/Å. Atoms tagged 0 stayed where the potentials put them, and those tagged 2 moved as one body. The undoped stacks' and crystalline oxides' values were calculated beforehand in the DFT code, with the same PAW files. A threshold shift is the vacuum step of a blank, which is the same stack with a layer of HfO₂, less this stack's.", "check_against_measurements": "This method missed its check: for six elements, differences between mean shifts were 0.32 V off, where 0.25 was allowed and predicting no change gives 0.44. That supports a large change's direction, and not its size. The other quantities are unchecked. No measured shift was compared for Li. Measured with Y alone, in other stacks: −0.14 V for 0.1 nm of its oxide, and −0.22 V for 0.7 nm (Zheng et al., IEEE Transactions on Electron Devices, 2022).", "limits": "There is no silicon channel, gate metal or fixed charge, and the layer was put at the interface by hand. The potentials have no explicit long-range electrostatics. PET-MAD's energies favour large dipoles more than r²SCAN's do, so it probably exaggerates differences between layers. The slab's free faces can set its gap. The melt's height is fixed by an assumed volume for each oxide, which the added thickness mostly repeats.", "note": "This is one small glass. Its step scatters from glass to glass by 0.6 to 1.2 V, depending on the layer, so only the mean of many is a prediction. A state's shares are as the DFT code divides it among the atoms, and another division would give other shares.", "zero_of_the_shifts": "The blank only adds HfO₂ to HfO₂, which should shift nothing, yet its vacuum step lies 0.26 ± 0.05 V from that of the stack with no layer, for an unknown cause. So the zero of these shifts is unsure by about that much, and those from the blank were mostly more negative than the measured ones.", "threshold_shift_of_all_cells_V": {"mean": -0.529, "standard_error": 0.073, "cells": 128, "mean_from_the_stack_with_no_layer": -0.265}, "r2SCAN": {"vacuum_step_hafnia_less_silica_eV": -1.247, "slab_gap_eV": 4.205, "highest_filled_state_shares": {"O": 0.95, "Si": 0.01, "Hf": 0.03, "Y": 0.02, "Li": 0.0}, "lowest_empty_state_shares": {"O": 0.39, "Si": 0.0, "Hf": 0.61, "Y": 0.0, "Li": 0.0}, "threshold_shift_V": -0.676, "largest_force_left_eV_per_angstrom": 0.22, "dopants": {"Li": {"effective_coordination_number": 3.21, "oxygen_bond_angstrom": 1.945, "share_of_its_oxygens_on_Si": 0.71, "share_of_its_oxygens_on_Hf": 0.71}, "Y": {"effective_coordination_number": 5.38, "oxygen_bond_angstrom": 2.257, "share_of_its_oxygens_on_Si": 0.44, "share_of_its_oxygens_on_Hf": 0.64}}, "Si_O_Si_bridges": 42, "oxygens_on_one_Si": 12, "O_O_bonds": 0}, "structure_from_the_learned_potentials": {"cell_angstrom": [10.5, 10.5, 29.0], "elements": "O O O O O Si O Si O O O O Si O Si O Si O Si O O O O Si O Si Si Si O Si O O O Si O Si Si O Si Si O O Si O O Si O Si O O O O O O O Si Si O O O O Si O O O O O O Si O O Si O O O O Hf O Hf Hf Hf Hf O O O O O O O Hf O O O O O O Hf O Hf Hf O O O O O O Hf O O O O Hf O Hf O O O Hf O Hf O O O O Hf O O O O O Hf Hf Hf O O Hf Hf O O Hf O Hf Hf Hf Y Y Y O O O O Li Y Y Y O O O O O Li O", "tags": "111010001010100110011111111010010001111111010010001100111010000001000010112111222221212221211121221211112122112121212222221122122212111112112112111111111111111111", "positions_angstrom": [[5.521, 0.871, 10.739], [2.236, 7.644, 9.989], [4.991, 2.104, 12.92], [7.817, 4.798, 8.188], [1.667, 5.019, 10.394], [1.522, 1.25, 6.437], [5.402, 3.393, 7.931], [4.64, 0.647, 6.568], [9.355, 9.407, 11.336], [2.52, 8.545, 5.617], [4.168, 4.533, 9.993], [1.077, 5.396, 6.918], [5.043, 10.364, 9.558], [9.558, 6.74, 8.149], [8.636, 4.002, 7.032], [9.579, 0.929, 9.578], [4.521, 5.56, 11.194], [3.071, 0.876, 6.323], [10.462, 2.067, 8.791], [0.439, 6.772, 11.789], [0.579, 5.492, 17.747], [7.66, 6.969, 9.797], [0.988, 8.381, 14.086], [9.81, 5.513, 11.928], [0.174, 4.216, 12.362], [1.878, 6.492, 11.027], [2.166, 7.831, 15.044], [1.106, 8.886, 6.334], [5.461, 4.738, 12.194], [4.436, 5.568, 5.936], [0.708, 10.421, 5.874], [0.524, 2.916, 9.985], [4.964, 9.688, 5.935], [10.241, 6.297, 6.73], [1.336, 2.779, 5.832], [5.695, 0.729, 12.352], [5.4, 3.633, 13.382], [7.136, 0.713, 13.072], [1.411, 1.168, 12.281], [10.092, 0.253, 10.99], [5.21, 6.856, 10.579], [9.286, 5.156, 10.429], [2.011, 4.146, 6.464], [1.28, 0.097, 11.015], [1.316, 8.785, 7.961], [4.153, 4.334, 8.416], [2.139, 2.607, 11.929], [5.995, 3.208, 6.407], [0.04, 7.7, 5.952], [4.352, 5.691, 7.557], [3.194, 6.188, 11.963], [1.941, 8.624, 16.467], [7.597, 3.036, 6.301], [9.241, 5.176, 6.062], [3.468, 9.903, 9.733], [1.18, 3.684, 11.184], [6.53, 7.802, 10.588], [9.753, 3.099, 7.773], [6.84, 8.046, 12.19], [5.626, 4.54, 5.542], [3.855, 8.33, 7.856], [4.02, 8.399, 6.226], [4.667, 7.1, 5.49], [5.421, 1.825, 5.803], [1.115, 1.322, 7.982], [6.086, 9.115, 9.723], [2.792, 3.655, 7.817], [5.012, 0.698, 8.153], [2.661, 8.774, 8.878], [3.067, 4.83, 5.422], [6.743, 3.701, 14.236], [8.626, 5.834, 9.118], [2.433, 8.574, 19.219], [5.678, 5.752, 19.982], [2.15, 2.16, 23.577], [4.074, 3.154, 16.948], [3.992, 9.833, 19.469], [5.766, 6.427, 14.858], [7.4, 8.557, 23.15], [2.148, 5.971, 22.054], [0.4, 8.558, 23.152], [0.4, 3.307, 23.152], [7.4, 7.084, 21.762], [3.999, 0.569, 17.872], [0.399, 9.809, 21.567], [9.087, 1.402, 16.037], [0.4, 1.836, 21.762], [5.651, 7.412, 23.576], [0.4, 4.559, 21.569], [1.963, 7.081, 17.96], [9.148, 9.851, 23.523], [3.716, 6.023, 17.891], [2.083, 5.912, 19.923], [9.158, 9.778, 14.577], [9.149, 2.16, 23.576], [10.469, 2.765, 18.58], [3.9, 8.557, 23.153], [7.399, 1.835, 21.762], [5.677, 1.767, 17.899], [5.649, 5.971, 22.054], [9.125, 5.392, 19.73], [0.366, 0.173, 17.775], [5.442, 8.578, 19.288], [3.575, 8.172, 14.326], [2.149, 7.411, 23.578], [7.27, 0.251, 17.802], [5.649, 0.722, 22.051], [9.15, 7.41, 23.577], [5.664, 0.636, 19.908], [7.483, 5.333, 17.504], [3.898, 4.557, 21.571], [0.56, 9.623, 19.46], [7.399, 9.808, 21.566], [9.121, 6.606, 17.874], [3.898, 9.807, 21.568], [1.822, 1.657, 15.94], [2.147, 9.852, 23.526], [2.149, 0.722, 22.052], [0.4, 7.085, 21.763], [9.15, 0.722, 22.051], [5.65, 2.161, 23.576], [5.649, 4.603, 23.528], [9.175, 0.182, 19.827], [0.134, 7.853, 18.626], [7.4, 3.307, 23.152], [3.9, 1.835, 21.763], [8.061, 8.056, 18.573], [3.899, 7.084, 21.766], [7.397, 4.558, 21.569], [2.147, 4.602, 23.529], [7.163, 4.504, 19.329], [9.15, 5.972, 22.053], [7.161, 9.537, 19.414], [2.371, 3.446, 19.435], [7.63, 2.714, 18.487], [9.075, 1.394, 18.021], [3.928, 4.748, 19.443], [9.149, 4.6, 23.525], [2.095, 0.491, 19.937], [5.562, 8.227, 13.849], [5.65, 9.853, 23.525], [0.579, 4.425, 19.471], [7.526, 0.45, 15.026], [3.9, 3.307, 23.153], [9.43, 8.281, 13.13], [4.173, 5.21, 15.917], [0.535, 10.465, 15.476], [2.099, 0.554, 13.589], [5.874, 1.426, 15.871], [8.811, 6.028, 13.06], [9.363, 6.545, 15.894], [2.964, 9.48, 12.955], [3.761, 1.799, 15.072], [2.107, 1.825, 18.036], [7.671, 5.447, 15.07], [4.81, 9.97, 12.875], [10.251, 1.32, 12.299], [5.382, 3.378, 19.184], [2.184, 6.281, 15.607], [4.033, 3.872, 14.247], [0.462, 5.526, 15.828], [6.571, 9.188, 15.114]]}, "structure_after_r2SCAN": {"cell_angstrom": [10.5, 10.5, 29.0], "elements": "O O O O O Si O Si O O O O Si O Si O Si O Si O O O O Si O Si Si Si O Si O O O Si O Si Si O Si Si O O Si O O Si O Si O O O O O O O Si Si O O O O Si O O O O O O Si O O Si O O O O Hf O Hf Hf Hf Hf O O O O O O O Hf O O O O O O Hf O Hf Hf O O O O O O Hf O O O O Hf O Hf O O O Hf O Hf O O O O Hf O O O O O Hf Hf Hf O O Hf Hf O O Hf O Hf Hf Hf Y Y Y O O O O Li Y Y Y O O O O O Li O", "tags": "111010001010100110011111111010010001111111010010001100111010000001000010112111222221212221211121221211112122112121212222221122122212111112112112111111111111111111", "positions_angstrom": [[5.572, 1.066, 10.548], [2.252, 7.709, 10.035], [4.865, 2.25, 12.744], [7.817, 4.798, 8.188], [1.644, 5.106, 10.301], [1.522, 1.25, 6.437], [5.402, 3.393, 7.931], [4.64, 0.647, 6.568], [9.319, 9.466, 11.406], [2.52, 8.545, 5.617], [4.163, 4.564, 9.982], [1.077, 5.396, 6.918], [5.05, 10.402, 9.545], [9.558, 6.74, 8.149], [8.636, 4.002, 7.032], [9.58, 0.966, 9.626], [4.523, 5.616, 11.154], [3.071, 0.876, 6.323], [10.462, 2.067, 8.791], [0.469, 6.827, 11.814], [0.158, 6.14, 17.258], [7.624, 6.96, 9.794], [0.621, 8.967, 13.829], [9.823, 5.608, 11.909], [0.193, 4.298, 12.324], [1.871, 6.531, 11.032], [1.872, 8.388, 14.65], [1.106, 8.886, 6.334], [5.528, 4.836, 12.109], [4.436, 5.568, 5.936], [0.708, 10.421, 5.874], [0.517, 2.957, 9.958], [4.964, 9.688, 5.935], [10.241, 6.297, 6.73], [1.336, 2.779, 5.832], [5.609, 0.912, 12.157], [5.385, 3.719, 13.287], [6.994, 0.861, 12.948], [1.455, 1.288, 12.192], [10.079, 0.275, 11.036], [5.147, 6.95, 10.545], [9.321, 5.195, 10.413], [2.011, 4.146, 6.464], [1.282, 0.184, 10.97], [1.316, 8.785, 7.961], [4.153, 4.334, 8.416], [2.153, 2.722, 11.84], [5.995, 3.208, 6.407], [0.04, 7.7, 5.952], [4.352, 5.691, 7.557], [3.179, 6.152, 11.952], [1.927, 9.214, 16.054], [7.597, 3.036, 6.301], [9.241, 5.176, 6.062], [3.476, 9.914, 9.734], [1.165, 3.789, 11.116], [6.511, 7.842, 10.561], [9.753, 3.099, 7.773], [6.784, 8.145, 12.164], [5.626, 4.54, 5.542], [3.855, 8.33, 7.856], [4.02, 8.399, 6.226], [4.667, 7.1, 5.49], [5.421, 1.825, 5.803], [1.115, 1.322, 7.982], [6.102, 9.17, 9.708], [2.792, 3.655, 7.817], [5.012, 0.698, 8.153], [2.661, 8.774, 8.878], [3.067, 4.83, 5.422], [6.768, 3.764, 14.062], [8.626, 5.834, 9.118], [2.035, 9.178, 18.804], [5.305, 6.369, 19.42], [1.778, 2.806, 23.049], [3.756, 3.918, 16.938], [3.585, 10.445, 18.916], [5.473, 6.675, 14.526], [7.028, 9.204, 22.622], [1.777, 6.617, 21.526], [0.028, 9.205, 22.624], [0.028, 3.953, 22.624], [7.028, 7.731, 21.234], [3.58, 1.216, 17.326], [0.027, 10.455, 21.04], [8.779, 1.99, 15.579], [0.029, 2.482, 21.234], [5.279, 8.059, 23.048], [0.028, 5.205, 21.041], [1.648, 7.672, 17.511], [8.776, 10.498, 22.995], [3.377, 6.607, 17.356], [1.724, 6.538, 19.38], [8.739, 10.042, 14.713], [8.777, 2.806, 23.048], [10.088, 3.447, 18.062], [3.529, 9.204, 22.625], [7.027, 2.481, 21.234], [5.318, 2.434, 17.589], [5.277, 6.617, 21.526], [8.778, 6.07, 19.277], [0.042, 0.834, 17.282], [5.059, 9.237, 18.657], [3.254, 8.383, 13.796], [1.778, 8.057, 23.05], [7.006, 0.793, 17.281], [5.277, 1.368, 21.523], [8.778, 8.057, 23.049], [5.282, 1.242, 19.375], [7.209, 5.919, 17.067], [3.526, 5.203, 21.043], [0.191, 10.251, 18.944], [7.027, 10.454, 21.038], [8.782, 7.262, 17.39], [3.526, 10.454, 21.041], [1.474, 2.36, 15.458], [1.775, 10.499, 22.998], [1.777, 1.368, 21.524], [0.028, 7.732, 21.235], [8.778, 1.369, 21.523], [5.278, 2.808, 23.049], [5.277, 5.249, 23.0], [8.823, 0.852, 19.327], [-0.205, 8.577, 17.923], [7.028, 3.953, 22.624], [3.528, 2.481, 21.235], [7.762, 8.606, 18.336], [3.527, 7.73, 21.238], [7.026, 5.204, 21.041], [1.775, 5.248, 23.001], [6.82, 5.136, 18.906], [8.778, 6.618, 21.525], [6.786, 10.13, 18.917], [1.947, 4.056, 19.05], [7.249, 3.347, 17.93], [8.744, 2.046, 17.554], [3.602, 5.22, 18.829], [8.777, 5.247, 22.997], [1.721, 1.126, 19.415], [5.293, 8.52, 13.632], [5.278, 10.499, 22.997], [0.207, 5.085, 18.985], [7.168, 0.811, 14.972], [3.528, 3.953, 22.625], [9.036, 8.452, 13.308], [3.675, 5.737, 15.394], [0.14, 11.114, 15.002], [2.204, 0.67, 13.452], [5.52, 1.987, 15.597], [8.765, 6.095, 12.978], [8.915, 7.189, 15.378], [2.855, 9.645, 12.274], [3.471, 1.988, 14.827], [1.695, 2.494, 17.584], [7.359, 5.669, 14.817], [4.686, 10.113, 12.443], [10.296, 1.332, 12.391], [5.145, 3.918, 19.032], [1.711, 6.837, 15.19], [4.027, 4.044, 14.124], [0.027, 6.127, 15.345], [6.004, 9.606, 14.986]]}, "run_times": ["melt and quench of 2 cells with the learned potential PET-MAD, 64 runs (162 atoms): 1,920 to 5,790 s each on 4 vCPUs (AMD EPYC, Intel Xeon).", "r²SCAN relaxation, 128 runs (162 atoms): 92 to 1,271 s each on 16 vCPUs (AMD EPYC, Intel Xeon).", "HSE06 single point, 4 runs (162 atoms): 438 to 804 s each on 16 vCPUs (AMD EPYC, Intel Xeon)."]}